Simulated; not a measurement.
{"formula": "Zr2MnGe2", "space_group": "C2/m", "property": "Bader charges", "method": {"name": "r²SCAN, with Bader's analysis of the density", "program": "our DFT code", "known_error": "In our tests on over 100 crystals, our DFT code's and VASP's mean charges of an element differed by 0.01 e in the median, and by about 0.3 e at most, in perchlorates, where our DFT code's match a calculation with all the electrons."}, "notes": ["Sites are numbered by element in the order of the structure's list, and are given only where an element's atoms differ by 0.05 e or more.", "A Bader charge is not an oxidation state: in a salt it's usually smaller, and in an alloy it also counts how the atoms share the space.", "Our own script averages the atoms' charges, and gives any maximum of the density on a bond between two like atoms of a non-metal or metalloid to those atoms.", "Electrons between the atoms, as in an electride, count as an atom's unless the density has a maximum there.", "The remaining notes are on the crystal's structure and ground state.", "r²SCAN can give a metal moments that are too large, or that the real one lacks, and can choose the wrong order."], "structure": {"cell": {"a": 10.596, "b": 3.887, "c": 9.803, "beta": 118.11}, "sites": [["Zr", "4i", 0.0129, 0, 0.1789], ["Zr", "4i", 0.1924, 0, 0.6075], ["Mn", "4i", 0.2881, 0, 0.1377], ["Ge", "4i", 0.3642, 0, 0.933], ["Ge", "4i", 0.4746, 0, 0.6154]], "relaxed_in": "r²SCAN", "starting_structure": "a calculated one from the Alexandria database"}, "values": {"mean_charges_e": {"Zr": 1.33, "Mn": 0.1, "Ge": -1.38}, "charges_of_unlike_sites_e": {"Ge1": -1.27, "Ge2": -1.5}, "mean_basin_volumes_Å3": {"Zr": 16.1, "Mn": 14.1, "Ge": 21.4}}, "ground_state": {"method": "r²SCAN", "program": "our DFT code", "energy_above_hull_meV_per_atom": 67, "magnetic_order": "antiferromagnetic"}, "run_times": {"this_property": ["Our DFT code, r²SCAN single point with Bader charges (20 atoms, 320 k-points, spin-polarised): 84 s on 16 vCPUs (AMD EPYC)."]}}